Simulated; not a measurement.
{"formula": "LaHf5", "space_group": "P-62m", "property": "plasma frequency and Fermi velocity", "method": {"name": "r²SCAN", "program": "The DFT code and BoltzTraP2 26.3.1", "known_error": "In our tests on 28 metals, its plasma frequencies missed the measured ones by 13% in the median and were mostly too high, most of all in the magnets Fe and FeSn, at 1.7 and 2.6 times the measured."}, "notes": ["BoltzTraP2 interpolated the bands from 300 irreducible k-points. The sums over the Fermi surface are at 300 K, without spin–orbit coupling. The plasma frequency is Drude's, unscreened. All electrons are taken to have one mean free path λ, which isn't calculated. Correlations that make electrons heavier are left out."], "values": {"plasma_frequency_eV": 2.66, "rms_fermi_velocity_1e5_m_per_s": 2.68, "resistivity_times_mean_free_path_1e-16_ohm_m2": 20.8, "lowest_plasma_frequency_eV": 2.38, "highest_plasma_frequency_eV": 2.79, "resistivity_times_mean_free_path_along_best_axis_1e-16_ohm_m2": 19.5, "resistivity_times_mean_free_path_along_worst_axis_1e-16_ohm_m2": 24.0}, "structure": {"cell": {"a": 5.683, "c": 5.206}, "sites": [["La", "1a", 0, 0, 0], ["Hf", "2c", "1/3", "2/3", 0], ["Hf", "3g", 0.3661, 0, 0.5]], "relaxed_in": "r²SCAN", "starting_structure": "a calculated one from the Open Quantum Materials Database"}, "ground_state": {"method": "r²SCAN", "program": "dft", "energy_above_hull_meV_per_atom": 160, "magnetic_order": "none"}, "notes_on_the_results": {"notes": ["The plasma frequency is 2.79 eV in the ab plane and 2.38 along c, with a root mean square of 2.66. On their own k-mesh, these sums have 0.91 states per eV and atom at the Fermi level.", "The resistivity times λ is 19.5 × 10⁻¹⁶ Ω m² in the ab plane and 24.0 along c, with a harmonic mean of 20.8."]}, "run_times": {"this_property": ["r²SCAN single point with band energies, 2 runs (6 atoms, 392 k-points): 51 s (bands at 133 k-points) and 55 s (bands at 50 k-points) on 4 vCPUs (Intel Xeon).", "r²SCAN single point with band energies, 3 runs (6 atoms, 392 k-points): from 21 s (bands at 300 k-points) to 35 s (bands at 320 k-points) on 16 vCPUs (Intel Xeon), summing to 77 s.", "BoltzTraP2, band interpolation and Boltzmann transport, 3 runs (6 atoms, 6 bands): from 5 s (50 irreducible k-points) to 5 s (300 irreducible k-points) on 4 vCPUs (AMD EPYC), summing to 15 s.", "Together these used 29 vCPU-minutes."]}}